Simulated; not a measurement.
{"formula": "TaSe2", "space_group": "R-3m", "property": "optical response and colour of a metal", "method": {"name": "r²SCAN+rVV10", "program": "dft", "known_error": "In our tests on 21 metals, its reflectance near 633 nm missed the measured one by 4 percentage points in the median, but by 19 to 28 in copper, TiN and AuAl₂, and in an earlier test by 38 in VN."}, "notes": ["The spectrum is that of independent particles, without local fields or spin–orbit coupling. The free electrons' damping isn't calculated, but taken as 0.1 eV. The transitions between bands are smeared by 0.1 eV, and their lifetimes, which would smooth peaks and dips, are left out.", "Local fields would change ε most for light polarised perpendicular to its layers.", "The lowest plasmon is taken as the first energy at which ε₁ rises through zero with an ε₂ under 2, or under 5 if that zero is sharp. The strongest peak of energy loss can lie far higher. Over 8 eV ε₁ often grazes zero, so the plasmon can be many eV wide, and another zero could have counted. Its energy hasn't been tested against measurement.", "The remaining notes are on the crystal's structure and ground state.", "A crystal with this formula and space group has been made, but this one began from another, predicted structure, and needn't have the same arrangement of atoms."], "values": {"unscreened_plasma_energy_of_free_electrons_eV": 4.35, "least_unscreened_plasma_energy_over_polarisations_eV": 1.78, "polarisation_of_plasmon_and_onset": "across c", "lowest_plasmon_eV": 20.61, "interband_onset_eV": null, "reflectance_percent": {"450 nm": 20, "550 nm": 36, "633 nm": 49, "650 nm": 51}, "permittivity_at_633_nm": {"ε1": -0.9, "ε2": 4.4}, "dip_in_reflectance": {"wavelength_nm": 410, "reflectance_percent": 20}, "interband_ε2": {"0.5 eV": 11, "0.75 eV": 13, "1 eV": 15, "1.25 eV": 14, "1.5 eV": 10, "2 eV": 4.0, "3 eV": 3.0, "5 eV": 9.9}, "plasmonic_quality_−ε1/ε2_at_633_nm": 0.2, "colour_CIELAB": {"L*": 67, "a*": 8, "b*": 24, "C*": 26}, "sunlight_absorbed_by_an_opaque_piece_percent": 54, "daylight_through_a_10_nm_film_percent": 60, "width_of_hyperbolic_range_eV": 0.45, "absorption_of_a_small_sphere_in_water_um2_per_um3": {"400 to 700 nm": 24, "700 to 1350 nm": 5.8}, "mean_interband_ε2_from_800_to_2500_nm": 13}, "measured": ["Measured on TaSe2 (P63/mmc): plasma energy 0.746 eV (along c, from the spectral weight below 2,000 cm⁻¹, by infrared reflectivity, on a single crystal).", "Measured on TaSe2 (P63/mmc): plasma energy 0.746 eV (single crystal, along c, polarised reflectivity)."], "structure": {"cell": {"a": 3.482, "c": 38.211}, "sites": [["Ta", "6c", 0, 0, 0.0824], ["Se", "6c", 0, 0, 0.2081], ["Se", "6c", 0, 0, 0.3729]], "relaxed_in": "r²SCAN+rVV10", "starting_structure": "a calculated one from the Alexandria database"}, "ground_state": {"method": "r²SCAN+rVV10", "program": "dft", "energy_above_hull_meV_per_atom": 31, "magnetic_order": "none"}, "notes_on_the_results": {"notes": ["A reflectance is a flat surface's at normal incidence, and the colour is that of its mirror reflection in daylight. They and ε are means over polarisations. The film is free-standing, and the sunlight is AM1.5G. The sphere is far smaller than the wavelength, and a value for a range is a mean over photon energy. The dip is the lowest clear local minimum from 390 to 750 nm, and its place is only rough.", "The crystal is so anisotropic that the film is calculated from the whole tensor of ε, and not from its mean. The film's value is the daylight that passes through flat grains which are much wider than the wavelength, averaged over all their orientations, for unpolarised light that falls face on. A single crystal 10 nm thick would pass 55 to 66%, depending on its orientation. A film whose grains are far smaller than its thickness would pass 60%, by Bruggeman's effective medium. We haven't tested either model of the grains against a measured film, and grains of a size between them can give a value outside both.", "The free electrons' plasma energy is 4.35 eV (5.2 across c and 1.8 along c). The plasmon is given for light polarised across c, where the crystal conducts best. That polarisation's ε₁ first rises through zero at 2.45 eV, but with an ε₂ of 3.3 that is too damped to count as a plasmon. With such a loss a zero counts only if its width is under a fifth of its energy, and this one's width is 0.73 eV. The lowest zero that is sharp, or has little loss, is the plasmon at 20.61 eV. By axis, the lowest plasmons are: none under 8 eV (a zero at 2.45 eV is too damped) across c and 0.64 eV along c.", "Up to 8 eV, the mean ε₂ of the transitions between bands has local peaks of 15 at 1.1 eV and 11 at 5.3 eV. For light polarised across c, the ε₂ of the transitions between bands is already over 1 at 0.3 eV, the lowest energy that is looked at, so no onset is given. A clear window, in which it stays under 1 just above the plasmon, is looked for only where the plasmon lies under 5 eV.", "At 633 nm, by axis, ε is −5.4 + 5.2i across c and 8.1 + 2.9i along c. Depending on the polarisation, it reflects 61% across c and 25% along c, a contrast of 36 points.", "Between 0.5 and 5 eV, a small sphere of it in water absorbs with its most prominent peak at 2.20 eV, where its cross-section for each volume is 39 μm² per μm³ and ε is −2.5 + 3.9i for the polarisation that absorbs most. The sphere's plasmon needs ε₁ near −3.5 and a small ε₂.", "From 1.53 eV to 1.98 eV the crystal is hyperbolic: ε₁ is negative for one polarisation and positive for another, and in both larger in size than ε₂. The loss matters least at 1.72 eV, where ε is −9.7 + 7.9i across c and 7.8 + 2.9i along c. Its lower end is set by the negative ε₁, and just beyond it ε is −13 + 13i across c. Its upper end is set by the negative ε₁, and just beyond it ε is −5.0 + 5.0i across c.", "The remaining notes are on the crystal's structure and ground state.", "The crystal lies 31 meV per atom above another structure of this formula, a measured one (COD 2310532) in space group P6_3/mmc."]}, "run_times": {"this_property": ["r²SCAN+rVV10 single point with independent-particle optics (6 atoms, 578 k-points, 289-point k-mesh for the optics, 95 bands, k·p interpolation between the k-points): 41 s on 4 vCPUs (Intel Xeon)."]}}